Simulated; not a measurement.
{"formula": "AgReO4", "space_group": "I4_1/a", "property": "large polarons", "method": {"name": "r²SCAN, by Fröhlich's model and Feynman's solution of it, from the band masses, the Born charges and the vibrations at Γ", "program": "our DFT code", "known_error": "In our tests on six simple semiconductors and halides, the electrons' coupling lay within 20% of the value that follows from measurements in five (listed by Devreese, arXiv:cond-mat/0004497) and was half of it in CuCl (whose measured phonon we took from memory), and holes, edges of d or f bands and compounds of Pb, Bi or Po weren't tested."}, "notes": ["Spin–orbit coupling is left out. Where an edge is made of the levels of Re, other than s levels, it can change that carrier's mass severalfold, and the other values change with the mass.", "Masses are in electron masses, at the polar phonons' energy from each band edge, and α is the Fröhlich coupling. The model leaves out short-range forces, which can trap a carrier whatever its α.", "Here k is in the reciprocal vectors of the cell that is given.", "The remaining notes are on the crystal's structure and ground state.", "r²SCAN puts Cu's and Ag's filled d levels too high, so such a compound's gap is typically 0.8 to 1.5 eV too narrow, and can close."], "structure": {"origin_choice": 2, "cell": {"a": 5.366, "c": 11.583}, "sites": [["Ag", "4a", 0, 0.25, 0.125], ["Re", "4b", 0, 0.25, 0.625], ["O", "16f", 0.1361, 0.02, 0.7097]], "relaxed_in": "r²SCAN", "starting_structure": "a measured one from the Crystallography Open Database"}, "values": {"electron_frohlich_coupling": 2.9, "electron_polaron_binding_meV": 86, "electron_polaron_mass_m_e": 2.1, "hole_frohlich_coupling": 4.81, "hole_polaron_binding_meV": 150, "hole_polaron_mass_m_e": null, "mean_longitudinal_polar_phonon_meV": 28}, "ground_state": {"method": "r²SCAN", "program": "our DFT code", "energy_above_hull_meV_per_atom": 0, "magnetic_order": "none"}, "repeats": [{"of": "large polarons", "report": ["Where the record gives no value, any figure that this repeat has for it isn't a value either.", "Large polarons: repeated with the electronic permittivity and Born charges from finite fields in VASP with r²SCAN, and the bands from VASP, at its own edges.", "ε∞ is 4.27 and ε₀ is 8.21, and 1/ε∞ − 1/ε₀, as a mean over directions, is 0.112. The longitudinal polar modes that screen most lie between 12 and 117 meV. One mean stands for them only roughly.", "Electrons, at a point near k = (0, 0, 0.56): the conductivity mass is 1.1, and α uses ⟨√m⟩² = 1.2. With a mean phonon of 28 meV, α is 2.92 and the length √(ħ/2mω) is 10.8 Å. The polaron is bound by 86.7 meV, and its mass is 2.1.", "Holes, at a point near k = (0.16, 0.35, 0): the conductivity mass is 2.5, and α uses ⟨√m⟩² = 3.3. With a mean phonon of 29 meV, α is 4.83 and the length √(ħ/2mω) is 6.3 Å. The polaron is bound by 151 meV, and its mass is 28. With the band's anisotropy, the coupling is taken to add to the mass as α = 6.67 would in a round band. By direction and band, the masses run from about 1.2 to 15 or more, so one mass stands for them only roughly. The polaron's mass counts as no value, since at so strong a coupling it rises steeply with any error in α, and the carrier may trap itself. Another valley at the zone-boundary point k = (0, 0, 1), 0.07 eV further from the gap, is left out."]}], "notes_on_the_results": {"notes": ["ε∞ is 4.28 and ε₀ is 8.21, and 1/ε∞ − 1/ε₀, as a mean over directions, is 0.112. The longitudinal polar modes that screen most lie between 12 and 116 meV. One mean stands for them only roughly.", "Electrons, at a point near k = (0, 0, 0.56): the conductivity mass is 1.1, and α uses ⟨√m⟩² = 1.2. Summed over the polar modes, α is 2.90, and with a mean phonon of 29 meV the length √(ħ/2mω) is 10.8 Å. The polaron is bound by 86.4 meV, and its mass is 2.1.", "Holes, at a point near k = (0.16, 0.35, 0): the conductivity mass is 2.5, and α uses ⟨√m⟩² = 3.3. Summed over the polar modes, α is 4.81, and with a mean phonon of 29 meV the length √(ħ/2mω) is 6.3 Å. The polaron is bound by 150 meV, and its mass is 28. With the band's anisotropy, the coupling is taken to add to the polaron's mass as α = 6.65 would in a round band. By direction and band, the masses run from about 1.2 to 15 or more, so one mass stands for them only roughly. The polaron's mass counts as no value, since at so strong a coupling it rises steeply with any error in α, and the carrier may trap itself. Another valley at the zone-boundary point k = (0, 0, 1), 0.07 eV further from the gap, is left out."]}, "run_times": {"this_property": ["Our DFT code, r²SCAN DFPT Γ-point phonons, permittivity and Born charges with their ground state (12 atoms, 5×5×5 k-mesh, further k-points of its own for the field's response): 30 s on 16 vCPUs (AMD EPYC).", "Our DFT code, r²SCAN single point with band energies, 6 runs (12 atoms, 75 k-points): from 6 s (bands at 1 k-point) to 15 s (bands at 99 k-points) on 4 vCPUs (AMD EPYC), summing to 45 s.", "Our DFT code, r²SCAN single point with band energies (12 atoms, 75 k-points, bands at 197 k-points): 10 s on 16 vCPUs (AMD EPYC).", "Together these used 14 vCPU-minutes."]}}